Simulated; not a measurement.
{"formula": "Ba3CaSn3", "space_group": "Cmcm", "property": "optical response and colour of a metal", "method": {"name": "r²SCAN", "program": "dft", "known_error": "In our tests on 21 metals, its reflectance near 633 nm missed the measured one by 4 percentage points in the median, but by 19 to 28 in copper, TiN and AuAl₂, and in an earlier test by 38 in VN."}, "notes": ["The spectrum is that of independent particles, without local fields or spin–orbit coupling. The free electrons' damping isn't calculated, but taken as 0.1 eV. The transitions between bands are smeared by 0.1 eV, and their lifetimes, which would smooth peaks and dips, are left out.", "A reflectance is a flat surface's at normal incidence, and the colour is that of its mirror reflection in daylight. They and ε are means over polarisations. The film is free-standing and has that mean ε, and the sunlight is AM1.5G. The sphere is far smaller than the wavelength, and a value for a range is a mean over photon energy."], "caution": "Some of these results are doubtful; see the notes after them.", "structure": {"cell": {"a": 5.246, "b": 12.536, "c": 16.811}, "sites": [["Ba", "4c", 0, 0.0245, 0.25], ["Ba", "8f", 0, 0.293, 0.1103], ["Ca", "4a", 0, 0, 0], ["Sn", "4c", 0, 0.727, 0.25], ["Sn", "8f", 0, 0.4074, 0.5992]], "relaxed_in": "r²SCAN", "starting_structure": "a calculated one from the Alexandria database"}, "values": {"unscreened_plasma_energy_of_free_electrons_eV": null, "polarisation_of_plasmon_and_onset": "none, as they are those of the mean ε", "lowest_plasmon_eV": null, "interband_onset_eV": null, "reflectance_percent": {"450 nm": 44, "550 nm": 48, "633 nm": 48, "650 nm": 47}, "permittivity_at_633_nm": {"ε1": 7.1, "ε2": 19}, "interband_ε2": {"0.5 eV": 5.8, "0.75 eV": 6.3, "1 eV": 13, "1.25 eV": 16, "1.5 eV": 14, "2 eV": 18, "3 eV": 10, "5 eV": 5.0}, "colour_CIELAB": {"L*": 75, "a*": -2, "b*": 3, "C*": 4}, "sunlight_absorbed_by_an_opaque_piece_percent": 55, "daylight_through_a_10_nm_film_percent": 28, "width_of_hyperbolic_range_eV": 0.0, "absorption_of_a_small_sphere_in_water_um2_per_um3": {"400 to 700 nm": 17, "700 to 1350 nm": 4.0}, "mean_interband_ε2_from_800_to_2500_nm": 11}, "ground_state": {"method": "r²SCAN", "program": "dft", "energy_above_hull_meV_per_atom": 63, "magnetic_order": "none"}, "notes_on_the_results": {"notes": ["In this method it is a semimetal, whose few free carriers depend on how the Fermi level is smeared. Their plasma energy comes out about 0.8 eV (1.1 along a, 0.5 along b and 0.6 along c), which is too rough to count as a value, and the plasmon gets none either.", "Up to 8 eV, the mean ε₂ of the transitions between bands has a local peak of 19 at 2.0 eV. It is already over 1 at 0.3 eV, the lowest energy that is looked at, so no onset is given.", "At 633 nm, by axis, ε is 10 + 10i along a, 7.2 + 24i along b and 3.7 + 21i along c. Depending on the polarisation, it reflects 38% along a, 53% along b and 52% along c, a contrast of 15 points.", "The absorption of a small sphere of it in water has no strong, clear peak between 0.5 and 5 eV, but rises to 99 μm² per μm³ by 5 eV. The sphere's plasmon needs ε₁ near −3.5 and a small ε₂.", "From 2.11 eV to 3.50 eV, ε₁ is negative for one polarisation and positive for another, and that is the widest of several such stretches. But to count as hyperbolic it has to be larger in size than ε₂ in both, and no such range is 0.05 eV wide. Within that stretch it comes nearest at 2.80 eV, where ε is 4.8 + 12i along a, −2.5 + 9.8i along b and −0.72 + 10i along c."]}, "run_times": {"this_property": ["r²SCAN single point with independent-particle optics (14 atoms, 120 k-points, 60-point k-mesh for the optics, 267 bands, k·p interpolation between the k-points): 5.1 min on 4 vCPUs (AMD EPYC)."]}}